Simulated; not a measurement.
{"film": "amorphous In–Ga oxide (In:Ga = 1:1)", "defect": "one H in an oxygen vacancy", "method": "Plane-wave PAW DFT in VASP 6.6.1, with the potentials In_d, Ga_d_GW, Zn, O and H, at 450 eV, in a periodic amorphous cell of about 72 metal atoms, made self-consistent at the one k-point (¼, ¼, ¼). Each run begins with a rough one in PBEsol, which in a charged cell gives a BRMIX warning, as it starts from neutral atoms. Every run is a single point at a structure that r²SCAN relaxed in our DFT code, in a cell that a learned potential had quenched. A defect's structure is a minimum from a search about one site. It needn't be the lowest there, nor its charge the stable one. The cell has one defect for about 100 O, and a uniform background cancels any charge. Its O are matched to the perfect film's by the least movement, which also names any vacant site, and a distance from the defect is from the nearest of that site and its H. r²SCAN and LAK are meta-GGAs, and HSE06 is a screened hybrid. A quadrupole coupling, as NMR sees it, is C_Q = eQV_zz/h, where V_zz is the largest principal value in size of the electric field gradient at the nucleus, with the atoms at rest and no spin. η is that tensor's asymmetry, from 0 to 1, and near 1 the sign of C_Q means little. Q is 2.85783 for ²H, −25.58 for ¹⁷O, 772 for ¹¹⁵In, 107 for ⁷¹Ga and 122 for ⁶⁷Zn, in mb (Pyykkö, Mol. Phys. 116, 1328, 2018), the last good to 8%. The cores are frozen, so their polarisation is left out. The atoms described are any H, any hydroxyl's O, the nearest metal to any H on metal and, where electrons are trapped, the nearby metal or pair of metals whose spheres gain most s electrons in r²SCAN. Beside an H, those must also match the metals that hold the electrons in our DFT code. If that leaves no O or no metal, the most changed one is added, which is that within 4 Å whose 1s level the defect moves most, up or down. In, Ga and Zn count as bonded to O within 2.65, 2.35 and 2.5 Å, and to H within 2.45, 2.2 and 2.25, and H to O within 1.3.", "film's_making": "The film is modelled by 8 cubic, periodic and stoichiometric cells of 180 atoms, with no surface and no hydrogen of their own. A learned potential cooled each from a melt, at 10 K/ps from 1,900 to 700 K, at no pressure. r²SCAN relaxed the cells to zero pressure, though a cube keeps a shear stress of about 1 GPa, and aged them: it put a vacancy (neutral, and +2) or a proton at each O, or a hydride beside each metal atom, relaxed, undid that and relaxed again, and kept any form that was over 0.04 eV lower with no O–O or metal–metal bond. A wider search can still find lower ones. A sputtered or ALD film isn't made so, and its structure may differ.", "known_errors": "Against PySCF's r²SCAN with all electrons in 11 small molecules, the gradients at In, Ga and Zn were on average 10 to 12% too small with the usual potentials, and 2 to 4% with semicore ones, which free the next s and p shells. With either they were about 4% too small at O, and 3% too large at H. In four cells of amorphous InGaZnO₄, semicore potentials raised In's by 10%, Ga's by 9% and Zn's by 4%. No value here is corrected for that. In five defects' cells with the usual potentials, a cutoff of 600 eV or four k-points moved an element's in r²SCAN by under 1% on average. No larger cell was tried, and no second code has repeated a film.", "lab_check": "Against seven measured couplings of Zn, Ga and O in crystalline oxides and hydroxides, r²SCAN's median miss was 20%, which misses our bar of 15%, LAK's 20% and HSE06's 18%. r²SCAN's were 20 to 26% too small at three Ga, 43% at the one Zn, and up to 17% too large at three O. With semicore potentials, which we tried afterwards, its median miss was 18%. We found none at In or H, or in a film.", "series": "Quadrupole couplings: single H atoms in oxygen vacancies in amorphous In–Ga oxide (In:Ga = 1:1)", "cell": {"name": "cell 1, site 124", "atoms_with_no_defect": "In36 Ga36 O108", "side_Å": 13.14, "film's_density_g/cm³": 6.02}, "charge": "+1", "hydrogen_is": "H on metal", "metals_about_the_vacant_site_in_the_perfect_film": "InGa2", "atoms_within_4_Å_of_the_defect_or_described_below,_by_their_numbers_in_this_cell,_xyz_in_Å": "the vacant site: -0.16 0.83 -0.53; H 179: 0.00 0.00 0.00; Ga 51: -1.40 -0.46 -0.78; O 153: -1.69 1.16 -1.74; In 29: 1.97 0.40 0.71; Ga 36: -0.45 2.60 -1.73; O 127: -0.96 0.61 2.46; O 108: 2.29 -1.41 -0.40; O 147: -0.88 3.34 0.26; Ga 70: -0.58 2.32 1.83; O 146: -0.38 -1.36 -2.47; O 157: 1.23 2.29 1.64; O 164: -2.95 -0.01 0.37; O 81: 0.32 1.83 -3.32; O 131: -2.05 -2.21 -0.23; O 97: 1.74 -1.23 2.20; O 178: 1.16 3.59 -1.52; O 145: 3.08 1.36 -0.82; Ga 48: -1.06 -3.20 1.03; Ga 59: 2.15 -2.68 0.98; In 5: 0.44 -0.18 -3.94; In 17: 0.04 -0.96 3.58; O 175: -2.00 3.77 -2.14; O 94: 0.64 -3.74 0.75; O 165: -1.23 -2.53 2.74", "nuclei": [{"nucleus": "²H of atom 179", "is": "an H on metal", "neighbours_(and_how_many_O_each_metal_has)": "Ga at 1.67 Å (4 O), In at 2.13 Å (5 O); nearest O at 2.69 and 2.71 Å", "C_Q_MHz": {"r²SCAN": 0.074, "LAK": 0.077, "HSE06": 0.076}, "η": {"r²SCAN": 0.06, "LAK": 0.06, "HSE06": 0.06}}, {"nucleus": "¹⁷O of atom 146", "is": "the most changed O within 4 Å", "neighbours_(and_how_many_O_each_metal_has)": "Ga at 1.88 Å (4 O), In at 2.06 Å (5 O), Ga at 2.17 Å (4 O)", "from_the_defect_Å": 2.84, "in_the_perfect_film": "Ga at 1.86 Å (4 O), Ga at 1.90 Å (4 O), In at 2.07 Å (5 O)", "moved_from_there_Å": 0.27, "in_the_perfect_film_in_r²SCAN": {"C_Q_MHz": 5.69, "η": 0.53}, "C_Q_MHz": {"r²SCAN": 5.43, "LAK": 5.02, "HSE06": 5.73}, "η": {"r²SCAN": 0.63, "LAK": 0.67, "HSE06": 0.6}}, {"nucleus": "⁷¹Ga of atom 51", "is": "the nearest metal to an H on metal", "neighbours": "O at 1.90, 1.96, 1.99 and 2.17 Å; H at 1.67 Å; nearest metal Ga at 3.05 Å", "from_the_defect_Å": 1.67, "in_the_perfect_film": "O at 1.84, 1.88, 1.90 and 1.90 Å; nearest metal Ga at 3.20 Å", "moved_from_there_Å": 0.52, "in_the_perfect_film_in_r²SCAN": {"C_Q_MHz": -10.0, "η": 0.97}, "C_Q_MHz": {"r²SCAN": 16.7, "LAK": 16.7, "HSE06": 17.2}, "η": {"r²SCAN": 0.83, "LAK": 0.83, "HSE06": 0.85}}], "other_atoms_within_4_Å": {"columns": "the atom (and its neighbours), its distance from the defect in Å, C_Q in MHz in the perfect film in r²SCAN, the same here in r²SCAN, LAK and HSE06, and η here in r²SCAN", "rows": ["O 153 (InGa2, was In2Ga) 1.98 5.64 6.39 6.07 6.61 0.21", "In 29 (5 O and 1 H, was 6 O) 2.13 126 245 244 261 0.30", "Ga 36 (5 O) 2.16 12.6 28.4 28.5 29.3 0.71", "O 127 (In2Ga) 2.71 5.58 5.28 4.93 5.52 0.53", "O 108 (InGa2) 2.72 4.69 4.88 4.52 5.11 0.71", "O 147 (In2Ga2) 2.73 -2.71 -3.00 -2.89 -3.06 0.82", "Ga 70 (4 O) 2.83 35.3 30.1 30.0 31.1 0.33", "O 157 (InGa2, was In2Ga2) 2.96 4.01 5.15 4.79 5.37 0.06", "O 164 (InGa2, was In2Ga) 2.98 4.77 4.39 4.06 4.64 0.25", "O 81 (InGa2) 3.00 5.56 5.25 4.87 5.49 0.41", "O 131 (Ga3) 3.03 6.27 4.04 3.90 4.14 0.11", "O 97 (In3Ga, was In2Ga) 3.07 3.76 3.33 3.12 3.52 0.27", "O 178 (InGa3) 3.21 -2.55 -2.93 -2.85 -3.01 0.41", "O 145 (In3Ga) 3.30 2.65 3.22 3.03 3.35 0.69", "Ga 48 (4 O) 3.53 14.6 16.3 16.3 16.8 0.51", "Ga 59 (5 O) 3.58 15.6 13.9 13.9 14.4 0.80", "In 5 (5 O) 3.61 -150 165 162 176 0.87", "In 17 (6 O) 3.71 -63 69 68 72 0.53", "O 175 (In2Ga2) 3.82 3.52 2.26 2.12 2.34 0.14", "O 94 (InGa2) 3.87 4.29 4.15 3.87 4.34 0.60", "O 165 (InGa2) 3.93 5.97 6.15 5.75 6.37 0.47"]}, "run_times": ["r²SCAN ground state, with core levels and field gradients, in VASP, 2 runs (180 atoms): 832 to 935 s each on 16 vCPUs (AMD EPYC, Intel Xeon).", "LAK ground state, with core levels and field gradients, in VASP (180 atoms): 1,131 s on 16 vCPUs (AMD EPYC).", "HSE06 ground state, with core levels and field gradients, in VASP (180 atoms): 3,664 s on 16 vCPUs (AMD EPYC)."]}